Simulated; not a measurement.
{"formula": "Ba3Ta2O8", "space_group": "R-3m", "property": "relaxed structure and formation energy", "method": {"name": "r²SCAN", "program": "dft", "known_error": "On oxides and halides in our tests, it missed measured formation enthalpies by 0.07 eV per atom and volumes by 1% on average. Its competing phases and elements may have used any of our builds. Put on one zero, their energies agreed within 0.13 meV per atom in nine of ten, but about one magnetic run in fifty ended in another state."}, "notes": ["A learned potential took the relaxation's first steps, and DFT finished it. No distortion of lower symmetry was looked for, except any that an order of spins or orbitals brings, so the crystal may be unstable against one.", "The values with spin–orbit coupling rest on a further run, with no atom moved. All the others leave it out.", "The hull is built from a list of measured and predicted phases of these elements, in the same method. Most of those were relaxed by a learned potential and then loosely by DFT, which in a few left the potential's cell as it was.", "In our tests the cohesive energies of 22 transition metals missed by 0.4 eV per atom on average, and a compound carries its elements' errors in proportion.", "A label such as Ba1 counts that element's sites, in the structure's order.", "The formation energy is relative to bcc Ba, bcc Ta and O₂ molecules.", "In a wide-gap oxide of Ti, V, Nb, Ta, Mo or W, the gap in r²SCAN is typically 0 to 15% below the measured edge of absorption, by our tests."], "values": {"formation_energy_eV_per_atom": -3.233, "energy_above_hull_meV_per_atom": 51, "cohesive_energy_eV_per_atom": 6.68, "band_gap_eV": 5.22, "gap_is_direct": false, "least_direct_gap_eV": 5.28, "density_g_per_cm3": 6.59, "volume_Å3_per_atom": 17.48, "magnetic_order": "none", "formation_energy_with_spin_orbit_eV_per_atom": -3.232, "band_gap_with_spin_orbit_eV": 5.21, "least_direct_gap_with_spin_orbit_eV": 5.29, "dimensions_of_bonding": 3, "is_polar": false, "nearest_neighbours_Å": {"Ta–O": 1.84, "Ba–O": 2.57}, "neighbours": {"Ba1": "12 O (6 at 2.78 and 6 at 3.52 Å) [distorted BaO₁₂ icosahedron]", "Ba2": "10 O (1 at 2.57, 3 at 2.73 and 6 at 3.12 Å)", "Ta": "4 O (1 at 1.84 and 3 at 1.85 Å) [TaO₄ tetrahedron]", "O1": "1 Ta at 1.84 Å and 4 Ba (1 at 2.57 and 3 at 3.52 Å)", "O2": "1 Ta at 1.85 Å and 4 Ba (1 at 2.73, 1 at 2.78 and 2 at 3.12 Å)"}, "shortest_distances_of_other_pairs_Å": {"Ba–Ta": 3.75, "Ba–Ba": 3.77}, "lowest_mixture_of_other_formulas": [{"formula": "Ba5Ta4O15", "space_group": "P-3m1", "share_of_atoms": 0.615, "formation_energy_eV_per_atom": -3.315, "structure_is_from": "the Materials Project"}, {"formula": "Ba4Ta2O9", "space_group": "P6_3/m", "share_of_atoms": 0.385, "formation_energy_eV_per_atom": -3.232, "structure_is_from": "the Materials Project"}], "energy_above_that_mixture_meV_per_atom": 51}, "structure": {"cell": {"a": 6.073, "c": 21.344}, "sites": [["Ba", "3a", 0, 0, 0], ["Ba", "6c", 0, 0, 0.199], ["Ta", "6c", 0, 0, 0.4055], ["O", "6c", 0, 0, 0.3193], ["O", "18h", 0.1662, 0.8338, 0.5656]], "relaxed_in": "r²SCAN", "before_relaxation": {"source": "a calculated one, made by putting other elements into a structure from the Materials Project or the Crystallography Open Database and relaxing it with the learned potential PET-OMat", "space_group": "R-3m", "cell": {"a": 6.187, "c": 21.511}, "sites": [["Ba", "3a", 0, 0, 0], ["Ba", "6c", 0, 0, 0.1986], ["Ta", "6c", 0, 0, 0.4053], ["O", "6c", 0, 0, 0.3191], ["O", "18h", 0.1652, 0.8348, 0.566]]}}, "notes_on_the_results": {"notes": ["Through its 12 O, Ba1 shares faces with 8 Ba, and edges with 6 Ba and 6 Ta. Through its 10 O, Ba2 shares faces with 7 Ba, edges with 3 Ta, and corners with 6 Ba and 4 Ta. Through its 4 O, Ta shares edges with 6 Ba, and corners with 4 Ba.", "Learned potentials relaxed some other structures of this formula and put them higher, and DFT didn't calculate them. The nearest are in space groups C2/c and Cmce, and are estimated to lie about 60 and 105 meV per atom higher.", "The relaxed crystal is itself among the listed phases, one built by analogy with a form of Ba₃Nb₂O₈.", "No moments survive from a start with parallel spins.", "The band gap is indirect, from the zone-boundary point k = (0, 0.5, 1) to Γ. The least direct gap lies at Γ. Here k is in the reciprocal axes of the conventional cell."]}, "run_times": {"relaxation_and_ground_state": ["The learned potential PET-MAD, first guess at the structure, which DFT may not use (13 atoms): 10 s on 4 vCPUs (Intel Xeon).", "r²SCAN single point, 3 runs (13 atoms): from 7 s (36 k-points) to 19 s (196 k-points) on 4 vCPUs (Intel Xeon), summing to 34 s.", "r²SCAN relaxation (13 atoms, 50 k-points, 6 steps): 6 s on 4 vCPUs (AMD EPYC 9R45).", "r²SCAN single point with band energies, 2 runs (13 atoms, 50 k-points): 10 s (bands at 23 k-points) and 12 s (bands at 49 k-points) on 4 vCPUs (Intel Xeon).", "r²SCAN+SOC single point with band energies (13 atoms, 36 k-points, bands at 10 k-points): 32 s on 4 vCPUs (Intel Xeon Platinum 8259CL).", "Together these used 6.9 vCPU-minutes."]}}